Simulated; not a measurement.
{"formula": "Rb3TlPu3Se8", "space_group": "R-3m", "property": "magnetic ground state among collinear orders", "method": {"name": "r²SCAN+rVV10", "program": "dft", "known_error": "On compounds of Ce, Yb and the actinides in our tests, it told rightly whether a magnet has a net moment or is an antiferromagnet in 29 of 41, and gave moments to 30 of 43 that have no magnetic order."}, "notes": ["The moments are spins alone, and a site's is that within a sphere whose radius is about 0.4 of its atom's shortest bond.", "A label such as Se1 counts that element's sites, in the structure's order.", "The values with spin–orbit coupling rest on a further run, with no atom moved and the spins started along c. All the others leave it out. A small change in an actinide's spin doesn't show that the coupling matters little.", "The polarisation is averaged over about 0.1 eV.", "A partly filled 5f shell has several states in r²SCAN, and a calculation can end in one that is up to 0.1 eV per atom above the lowest, with another gap and another ranking of the magnetic orders.", "The moments on plutonium are the spins alone, without the orbital moment, which opposes the spin and is usually as large or larger. The real moments on plutonium, and their order, may be quite different, or they may vanish. With five 5f electrons plutonium's real moment is about 1 μB at most, and with six it is zero, so a larger spin here doesn't mean a larger real moment.", "r²SCAN+rVV10 can give a metal moments that are too large, or that the real one lacks, and can choose the wrong order."], "caution": "Some of these results are doubtful; see the notes after them.", "values": {"magnetic_order": "ferromagnetic", "kind_of_order_is_decided_in_this_method": false, "net_moment_μB_per_formula_unit": 13.82, "magnetisation_T": 0.33, "site_moments_μB": {"Tl": 0.03, "Pu": 4.57, "Se1": -0.09, "Se2": -0.08}, "spin_polarisation_at_fermi_level_percent": 92, "with_spin_orbit": {"sizes_of_spin_moments_μB": {"Pu": 4.36}, "net_spin_moment_μB_per_formula_unit": 13.34}, "without_it_on_the_same_k_points": {"sizes_of_spin_moments_μB": {"Pu": 4.58}, "net_spin_moment_μB_per_formula_unit": 13.91}, "list_of_orders": [{"order": "parallel spins", "energy_meV_per_magnetic_atom": 0}, {"order": "spins opposed in none of the Pu–Pu pairs at 4.22 Å and all at 8.31 Å", "energy_meV_per_magnetic_atom": 0.0}, {"order": "spins opposed in 1/3 of the Pu–Pu pairs at 4.22 Å and 1/3 at 8.31 Å", "energy_meV_per_magnetic_atom": 20}, {"order": "spins opposed in 1/3 of the Pu–Pu pairs at 4.22 Å and 1/6 at 8.31 Å", "energy_meV_per_magnetic_atom": 40}]}, "structure": {"cell": {"a": 8.438, "c": 23.848}, "sites": [["Rb", "9d", 0.5, 0, 0.5], ["Tl", "3a", 0, 0, 0], ["Pu", "9e", 0.5, 0, 0], ["Se", "6c", 0, 0, 0.2668], ["Se", "18h", 0.1644, 0.8356, 0.6016]], "relaxed_in": "r²SCAN+rVV10", "starting_structure": "a calculated one from the Alexandria database"}, "ground_state": {"method": "r²SCAN+rVV10", "program": "dft", "energy_above_hull_meV_per_atom": 54}, "notes_on_the_results": {"notes": ["By their coarse meshes of k-points, the list's energies can be several meV off.", "The magnetic order is undecided, since the lowest states are too close to rank with confidence. One of them has opposed spins and no net moment, and the values are for another.", "This is the lowest state found from six collinear starts. The list's distances and energies, per Pu, are from rougher runs with fewer k-points, on the structure relaxed from parallel spins. With the full k-points, and relaxed only where that promised a gain, the best other state lies 0.1 meV per Pu higher. The list leaves out further states, from +43 up.", "The majority spin has a gap of 0.06 eV, with the Fermi level within 0.05 eV of its lower edge. r²SCAN puts the filled 5f levels of plutonium too high and the empty ones too low, which can close a gap, and then makes its magnetic order and spin polarisation unreliable.", "Spin–orbit coupling takes the ground state's density of states at the Fermi level from 0.64 to 0.84 per eV per atom. So large a change may come from a sharp peak, and is then unreliable."]}}